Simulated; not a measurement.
{"formula": "CdHF3", "space_group": "P2_1/c", "property": "spin–orbit splittings at the band edges", "method": {"name": "r²SCAN with spin–orbit coupling", "program": "dft", "known_error": "In our tests on 11 semiconductors with no atom heavier than tellurium, r²SCAN's split-off energies were typically 5% under the measured ones (in Carrier and Wei, arXiv:cond-mat/0403409), while its gaps are usually too narrow, and its spin splittings have had only one test against measurement (Sakano et al., arXiv:1205.3005)."}, "notes": ["The bands, and so the gap, were made self-consistent with spin–orbit coupling, with no atom moved.", "The crystal has an inversion, which with time reversal keeps every level twofold, so no band's spins are split.", "Coordinates of k are in the reciprocal axes of the conventional cell.", "The remaining notes are on the crystal's structure and ground state.", "The gap of a halide in r²SCAN is typically 25 to 35% too narrow, by our tests."], "values": {"r²SCAN_gap_without_the_coupling_eV": 4.65, "r²SCAN_gap_with_the_coupling_eV": 4.64, "valence_top_at": "near k = (0.17, 0, −0.04)", "conduction_bottom_at": "Γ", "valence_spin_splitting_meV": 0, "valence_spin_splitting_coefficient_α_eV_Å": 0, "conduction_spin_splitting_meV": 0, "conduction_spin_splitting_coefficient_α_eV_Å": 0}, "structure": {"cell": {"a": 5.792, "b": 6.549, "c": 8.127, "beta": 135.08}, "sites": [["Cd", "4e", 0.1302, 0.1462, 0.2721], ["H", "4e", 0.4818, 0.5468, 0.3329], ["F", "4e", 0.2224, 0.1157, 0.0372], ["F", "4e", 0.2526, 0.0137, 0.7312], ["F", "4e", 0.3167, 0.6616, 0.9435]], "relaxed_in": "r²SCAN", "starting_structure": "a calculated one from the Alexandria database"}, "ground_state": {"method": "r²SCAN", "program": "dft", "energy_above_hull_meV_per_atom": 21, "magnetic_order": "none"}, "notes_on_the_results": {"notes": ["Without the coupling, neither edge is a threefold level that lies clear of the other bands, so no split-off energy is given."]}, "run_times": {"this_property": ["r²SCAN+SOC single point with band energies (20 atoms, 48 k-points, with a search for the band edges over many further k-points): 17 s on 16 vCPUs (Intel Xeon)."]}}